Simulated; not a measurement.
{"material": "amorphous SiO₂/largely crystalline HfO₂ with an oxide layer of Tm, at 10.9×10¹⁴ cations/cm²", "family": "thinner and thicker dipole layers between amorphous silica and largely crystalline hafnia", "design": {"dopant": "Tm", "codopant": null, "share": 50, "cations": 12}, "added_cations_1e14_per_cm2": {"Tm": 10.88}, "method": "Learned potentials made this structure. NEP89 quenched the two films, and PET-MAD relaxed them, and then, with every mass set to 25 u, melted the middle of the stack at 5000 K, held it at 3200 K for 4.5 ps, cooled it to 1400 K in 9 ps and then to 100 K, and relaxed it. r²SCAN in our DFT code at 500 eV (PAW, Γ point, dipole correction) then relaxed it for up to 12 steps, towards 0.12 eV/Å. Atoms tagged 0 stayed where the potentials put them, and those tagged 2 moved as one body. The undoped stacks' and crystalline oxides' values were calculated beforehand in our DFT code, with the same PAW files. A threshold shift is the vacuum step of a blank, which is the same stack with a layer of HfO₂, less this stack's. The learned potential is poor for open 4f shells, so it melted Lu in place of Tm, and only the DFT relaxation tells the two apart. There Tm is trivalent, with its 4f electrons held in the core, so their levels are left out of the gap. The blank's layer has as many cations as this one. What HSE06 adds to the blank is taken from a blank with eight. No cell was tested for whether bonds still join the silica to the hafnia.", "check_against_measurements": "At this dose the method failed its check. With La, Al and Y, mean shifts from the blank were 0.37 V off, where predicting no shift gives 0.29, though the three came out in the measured order. From the stack with no layer, which wasn't the check's zero, they were 0.20 V off. The measured values were interpolated or scaled from other doses, and the other elements and quantities are unchecked at this one. No measured shift was compared for Tm.", "limits": "There is no silicon channel, gate metal or fixed charge, and the layer was put at the interface by hand. The potentials have no explicit long-range electrostatics. PET-MAD's energies favour large dipoles more than r²SCAN's do, so it probably exaggerates differences between layers. The slab's free faces can set its gap. The melt's height is fixed by an assumed volume for each oxide, which the added thickness mostly repeats.", "note": "This is one small glass. Its step scatters from glass to glass by 0.6 to 1.2 V, depending on the layer, so only the mean of many is a prediction. A state's shares are as our DFT code divides it among the atoms, and another division would give other shares.", "caution": "Some of these results are doubtful; see the notes after them.", "zero_of_the_shifts": "The blank only adds HfO₂ to HfO₂, which should shift nothing, yet its vacuum step lies 0.41 ± 0.05 V from that of the stack with no layer, for an unknown cause. So the zero of these shifts is unsure by about that much, and those from the blank were mostly more negative than the measured ones. This layer's mean shift is negative from the blank and positive from the stack with no layer, so the calculation doesn't show which way it moves a threshold.", "threshold_shift_of_all_cells_V": {"mean": -0.392, "standard_error": 0.08, "cells": 128, "mean_from_the_stack_with_no_layer": 0.018}, "r2SCAN": {"vacuum_step_hafnia_less_silica_eV": -0.89, "slab_gap_eV": 4.136, "highest_filled_state_shares": {"O": 0.95, "Si": 0.0, "Hf": 0.05, "Tm": 0.0}, "lowest_empty_state_shares": {"O": 0.51, "Si": 0.02, "Hf": 0.4, "Tm": 0.08}, "threshold_shift_V": -0.904, "largest_force_left_eV_per_angstrom": 0.081, "dopants": {"Tm": {"effective_coordination_number": 5.06, "oxygen_bond_angstrom": 2.203, "share_of_its_oxygens_on_Si": 0.47, "share_of_its_oxygens_on_Hf": 0.51}}, "Si_O_Si_bridges": 40, "oxygens_on_one_Si": 16, "O_O_bonds": 0}, "structure_from_the_learned_potentials": {"cell_angstrom": [10.5, 10.5, 31.0], "elements": "O O O O O O O O O O Si O O Si O Si O Si Si Si O O Si O Si Si O O O O O O O O O Si Si Si Si O O O O Si Si Si Si O O O O O O Si O Si Si Si O Si Si O O O Si O O O O O O O O O Hf O O Hf O O O O Hf Hf O Hf Hf O O O O O O O Hf Hf Hf O O O Hf O O O O Hf O O O O O Hf Hf O O O O Hf O O O Hf Hf O O Hf Hf O O O Hf O Hf O O Hf Hf O Hf O Hf O O O Tm O O O Tm O Tm Tm Tm O O O Tm Tm Tm O O O O O Tm O O O O Tm Tm O Tm O", "tags": "111111010110011001101100110001111110100000001100101011010100010101000000212212122222111121121111122112211112221212222211212122112222211111212211111111111111111111111111111111", "positions_angstrom": [[3.164, 7.636, 12.728], [3.09, 1.502, 18.302], [9.606, 9.509, 11.386], [1.681, 9.076, 11.193], [9.697, 3.251, 10.118], [6.676, 2.696, 15.132], [4.453, 9.65, 7.032], [5.779, 7.739, 15.943], [8.537, 1.467, 6.583], [9.65, 5.571, 11.502], [1.927, 8.691, 12.733], [7.376, 3.233, 5.27], [0.946, 4.693, 7.272], [9.548, 9.09, 12.944], [5.949, 10.491, 10.835], [6.876, 3.673, 9.193], [5.668, 2.308, 6.795], [5.488, 0.082, 12.378], [0.171, 2.022, 9.678], [7.638, 4.477, 6.311], [7.548, 4.683, 10.238], [6.956, 2.116, 9.68], [7.037, 1.801, 6.055], [3.736, 7.984, 9.09], [9.954, 1.512, 13.806], [0.398, 9.701, 10.378], [4.227, 7.091, 6.684], [0.634, 2.072, 6.863], [2.06, 8.692, 7.165], [3.338, 6.654, 15.647], [4.074, 5.556, 10.651], [8.404, 8.123, 13.495], [3.661, 3.497, 13.929], [0.869, 0.772, 10.45], [5.382, 7.588, 11.164], [10.15, 5.696, 7.295], [4.787, 7.693, 12.651], [1.544, 3.213, 7.601], [5.978, 0.838, 9.442], [6.539, 0.26, 5.678], [0.088, 8.867, 8.997], [5.784, 6.479, 8.66], [7.687, 3.846, 7.809], [4.573, 2.698, 7.921], [3.424, 10.434, 18.72], [4.682, 6.819, 9.845], [0.469, 8.68, 7.415], [9.09, 5.178, 6.17], [5.402, 5.075, 16.23], [5.279, 3.87, 8.835], [2.223, 9.698, 13.958], [10.352, 9.984, 6.64], [10.39, 2.1, 15.26], [4.946, 6.425, 15.456], [9.738, 0.863, 8.77], [6.977, 2.326, 13.586], [5.798, 6.813, 7.053], [9.195, 4.855, 10.165], [4.536, 1.378, 8.877], [9.944, 0.983, 7.169], [3.575, 8.362, 7.502], [5.182, 6.411, 13.693], [6.461, 5.6, 6.224], [9.453, 10.42, 13.917], [6.073, 9.755, 6.894], [5.423, 9.097, 13.208], [9.519, 5.755, 8.789], [6.605, 8.215, 6.742], [3.15, 3.108, 7.26], [6.627, 10.364, 8.31], [1.504, 2.949, 9.189], [10.481, 7.232, 6.898], [4.588, 1.484, 23.913], [5.626, 2.5, 17.782], [1.086, 8.205, 25.302], [1.084, 9.458, 23.719], [0.825, 9.961, 16.907], [6.335, 5.62, 24.202], [10.483, 7.744, 18.519], [1.088, 6.733, 23.915], [6.334, 4.245, 25.672], [8.082, 9.46, 23.72], [9.836, 5.622, 24.202], [4.588, 2.953, 25.304], [10.062, 10.001, 19.905], [1.036, 4.077, 21.707], [1.622, 5.264, 15.852], [9.817, 3.086, 21.138], [8.086, 6.736, 23.912], [6.07, 5.68, 21.951], [2.753, 5.339, 22.103], [1.089, 4.207, 23.722], [7.586, 9.694, 19.038], [2.788, 0.341, 22.137], [7.205, 1.206, 18.069], [1.14, 9.93, 21.391], [9.578, 3.763, 19.138], [2.838, 1.805, 25.73], [2.836, 4.246, 25.681], [0.638, 1.689, 12.805], [7.724, 2.582, 21.647], [9.831, 1.807, 25.73], [2.838, 7.057, 25.73], [10.103, 5.608, 21.964], [4.322, 4.497, 19.504], [7.473, 6.204, 20.599], [9.809, 0.271, 22.132], [6.335, 9.497, 25.678], [8.086, 1.488, 23.904], [4.586, 6.735, 23.911], [8.079, 3.392, 17.78], [9.834, 0.371, 24.203], [4.454, 4.444, 21.546], [6.335, 7.054, 25.729], [9.836, 7.056, 25.728], [4.592, 9.46, 23.717], [4.583, 4.208, 23.721], [2.836, 0.371, 24.202], [8.618, 5.535, 15.179], [6.667, 0.703, 13.364], [1.085, 1.483, 23.919], [2.574, 3.388, 18.981], [4.588, 8.204, 25.302], [2.898, 1.372, 15.611], [2.836, 9.498, 25.671], [8.086, 2.955, 25.298], [9.643, 9.562, 17.991], [6.698, 0.412, 22.004], [8.086, 4.212, 23.716], [6.34, 1.804, 25.727], [8.085, 8.205, 25.303], [9.834, 4.248, 25.674], [6.338, 0.368, 24.202], [1.052, 4.934, 19.798], [6.404, 10.373, 16.73], [0.066, 6.844, 20.338], [8.334, 9.899, 21.03], [9.034, 5.744, 19.15], [1.086, 2.956, 25.306], [1.241, 8.009, 21.296], [2.837, 5.618, 24.207], [9.831, 9.498, 25.675], [8.642, 7.828, 20.97], [5.67, 2.784, 21.608], [8.786, 3.538, 15.743], [10.472, 4.565, 16.992], [2.249, 10.033, 19.702], [4.908, 10.418, 19.467], [9.432, 6.543, 17.017], [7.929, 1.5, 20.03], [2.578, 1.587, 13.568], [9.784, 6.117, 13.481], [4.453, 2.838, 15.934], [0.409, 8.103, 13.179], [6.276, 3.25, 12.507], [0.775, 7.075, 15.997], [4.671, 0.881, 21.421], [5.863, 8.735, 18.036], [6.106, 4.48, 18.266], [7.54, 4.141, 20.292], [8.477, 8.458, 16.656], [2.762, 3.916, 16.992], [4.128, 0.851, 12.448], [9.027, 0.924, 17.339], [7.212, 9.197, 15.096], [6.368, 6.708, 19.069], [2.744, 2.984, 21.007], [0.697, 2.594, 18.697], [3.671, 9.316, 17.532], [2.237, 8.72, 15.97], [1.162, 1.517, 16.864], [0.854, 4.887, 14.164], [4.678, 4.521, 12.432], [8.626, 2.453, 13.523]]}, "structure_after_r2SCAN": {"cell_angstrom": [10.5, 10.5, 31.0], "elements": "O O O O O O O O O O Si O O Si O Si O Si Si Si O O Si O Si Si O O O O O O O O O Si Si Si Si O O O O Si Si Si Si O O O O O O Si O Si Si Si O Si Si O O O Si O O O O O O O O O Hf O O Hf O O O O Hf Hf O Hf Hf O O O O O O O Hf Hf Hf O O O Hf O O O O Hf O O O O O Hf Hf O O O O Hf O O O Hf Hf O O Hf Hf O O O Hf O Hf O O Hf Hf O Hf O Hf O O O Tm O O O Tm O Tm Tm Tm O O O Tm Tm Tm O O O O O Tm O O O O Tm Tm O Tm O", "tags": "111111010110011001101100110001111110100000001100101011010100010101000000212212122222111121121111122112211112221212222211212122112222211111212211111111111111111111111111111111", "positions_angstrom": [[3.082, 7.789, 12.683], [2.992, 1.984, 18.121], [9.564, 9.71, 11.277], [1.654, 9.096, 11.065], [9.678, 3.271, 10.081], [6.556, 2.958, 15.025], [4.453, 9.65, 7.032], [5.593, 8.097, 15.844], [8.537, 1.467, 6.583], [9.62, 5.635, 11.46], [1.864, 8.864, 12.626], [7.376, 3.233, 5.27], [0.946, 4.693, 7.272], [9.491, 9.4, 12.856], [5.925, 10.499, 10.825], [6.876, 3.673, 9.193], [5.668, 2.308, 6.795], [5.4, 0.257, 12.319], [0.174, 2.05, 9.689], [7.638, 4.477, 6.311], [7.536, 4.699, 10.224], [6.961, 2.114, 9.675], [7.037, 1.801, 6.055], [3.736, 7.984, 9.09], [9.899, 1.872, 13.576], [0.382, 9.781, 10.299], [4.227, 7.091, 6.684], [0.634, 2.072, 6.863], [2.06, 8.692, 7.165], [3.177, 7.014, 15.563], [3.949, 5.575, 10.527], [8.316, 8.471, 13.402], [3.561, 3.685, 13.814], [0.95, 0.806, 10.384], [5.339, 7.552, 11.164], [10.15, 5.696, 7.295], [4.699, 7.85, 12.601], [1.544, 3.213, 7.601], [5.978, 0.838, 9.442], [6.539, 0.26, 5.678], [0.088, 8.867, 8.997], [5.784, 6.479, 8.66], [7.687, 3.846, 7.809], [4.573, 2.698, 7.921], [3.239, 10.888, 18.524], [4.652, 6.819, 9.813], [0.469, 8.68, 7.415], [9.09, 5.178, 6.17], [5.226, 5.398, 16.106], [5.279, 3.87, 8.835], [2.163, 9.979, 13.746], [10.352, 9.984, 6.64], [10.42, 2.5, 14.978], [4.781, 6.764, 15.386], [9.738, 0.863, 8.77], [6.862, 2.527, 13.498], [5.798, 6.813, 7.053], [9.179, 4.871, 10.152], [4.536, 1.378, 8.877], [9.944, 0.983, 7.169], [3.575, 8.362, 7.502], [5.087, 6.635, 13.683], [6.461, 5.6, 6.224], [9.462, 10.773, 13.743], [6.073, 9.755, 6.894], [5.303, 9.278, 13.123], [9.519, 5.755, 8.789], [6.605, 8.215, 6.742], [3.15, 3.108, 7.26], [6.627, 10.364, 8.31], [1.504, 2.949, 9.189], [10.481, 7.232, 6.898], [4.33, 2.162, 23.599], [5.476, 2.947, 17.699], [0.828, 8.884, 24.988], [0.826, 10.137, 23.405], [0.644, 10.4, 16.662], [6.077, 6.299, 23.888], [10.337, 8.252, 18.246], [0.83, 7.412, 23.6], [6.076, 4.924, 25.358], [7.824, 10.139, 23.405], [9.578, 6.301, 23.888], [4.33, 3.632, 24.99], [9.83, 10.543, 19.632], [0.839, 4.638, 21.434], [1.457, 5.65, 15.702], [9.63, 3.658, 20.92], [7.827, 7.415, 23.598], [5.848, 6.335, 21.654], [2.512, 5.981, 21.79], [0.831, 4.886, 23.408], [7.384, 10.264, 18.782], [2.511, 0.987, 21.83], [7.08, 1.696, 17.79], [0.891, 10.522, 21.108], [9.427, 4.238, 18.903], [2.58, 2.484, 25.416], [2.577, 4.925, 25.366], [0.521, 2.084, 12.505], [7.504, 3.129, 21.38], [9.573, 2.486, 25.415], [2.58, 7.736, 25.416], [9.852, 6.195, 21.658], [4.104, 5.078, 19.22], [7.363, 6.748, 20.382], [9.555, 0.917, 21.828], [6.077, 10.176, 25.364], [7.828, 2.167, 23.59], [4.328, 7.414, 23.597], [7.915, 3.859, 17.557], [9.575, 1.05, 23.889], [4.238, 5.102, 21.26], [6.076, 7.733, 25.415], [9.578, 7.735, 25.414], [4.334, 10.138, 23.403], [4.325, 4.887, 23.407], [2.577, 1.05, 23.888], [8.462, 5.851, 15.011], [6.577, 0.884, 13.316], [0.827, 2.162, 23.605], [2.408, 3.89, 18.774], [4.329, 8.883, 24.988], [2.772, 1.609, 15.457], [2.578, 10.176, 25.357], [7.828, 3.634, 24.984], [9.469, 10.041, 17.725], [6.467, 1.087, 21.695], [7.828, 4.891, 23.402], [6.082, 2.482, 25.413], [7.827, 8.884, 24.989], [9.576, 4.927, 25.36], [6.08, 1.047, 23.888], [0.898, 5.454, 19.528], [6.218, 10.818, 16.497], [-0.082, 7.41, 20.07], [8.106, 10.487, 20.762], [8.894, 6.242, 18.91], [0.828, 3.635, 24.992], [1.038, 8.602, 21.047], [2.579, 6.297, 23.893], [9.573, 10.177, 25.36], [8.474, 8.417, 20.689], [5.468, 3.446, 21.322], [8.71, 3.847, 15.564], [10.306, 4.955, 16.828], [1.969, 10.561, 19.404], [4.676, 10.819, 19.328], [9.241, 6.968, 16.811], [7.796, 2.08, 19.74], [2.457, 1.823, 13.399], [9.651, 6.437, 13.353], [4.297, 3.095, 15.845], [0.329, 8.383, 13.108], [6.144, 3.37, 12.372], [0.589, 7.453, 15.786], [4.398, 1.569, 21.13], [5.672, 9.214, 17.883], [5.991, 4.952, 18.114], [7.368, 4.7, 20.051], [8.283, 8.888, 16.485], [2.56, 4.224, 16.749], [4.079, 1.084, 12.331], [8.912, 1.44, 17.018], [6.995, 9.546, 14.928], [6.264, 7.213, 18.835], [2.609, 3.556, 20.806], [0.554, 3.041, 18.554], [3.492, 9.753, 17.359], [2.064, 9.12, 15.82], [1.039, 1.958, 16.703], [0.752, 5.236, 14.015], [4.602, 4.726, 12.373], [8.499, 2.723, 13.399]]}, "notes_on_the_results": {"known_limit": "Where our DFT code holds a lanthanide's 4f shell in the core, it uses pslibrary's PAW files with an added f projector. That projector was set by agreement with VASP, so a repeat in VASP isn't wholly independent. "}, "run_times": ["melt and quench of 2 cells with the learned potential PET-MAD, 64 runs (174 atoms): 3,238 to 5,021 s each on 4 vCPUs (AMD EPYC).", "r²SCAN relaxation in our DFT code, 128 runs (174 atoms): 156 to 1,093 s each on 16 vCPUs (AMD EPYC, Intel Xeon).", "HSE06 single point in our DFT code, 4 runs (174 atoms): 609 to 1,750 s each on 16 vCPUs (AMD EPYC, Intel Xeon)."]}